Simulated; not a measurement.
{"material": "amorphous Al₁O₀.₃₃N₀.₇₈ on InAs", "family": "amorphous insulators on silicon, germanium and other cubic channels", "design": {"channel": "InAs", "host": "Al", "guest": null, "share": 0.2, "nitrogen": 0.7}, "what": "band alignment of amorphous Al₁O₀.₃₃N₀.₇₈ and InAs(001), as the mean of 10 stacks", "method": "A stack is periodic, with two abrupt interfaces on InAs(001), and has no native oxide, interlayer or hydrogen. No fixed charge is added. Both of the channel's faces end in In. The insulator has just enough extra anions to take the electrons of the faces' cut bonds. The insulator was melted and quenched between the faces by the learned potential PET-MAD, with every mass set to 25 u, under restraints that keep the channel whole, its back bonds free of anions, the anions apart and the film unpolarised. Then r²SCAN relaxed it for up to about eight steps at one k-point, with the channel's inner planes held, and lined up the two sides by the potentials at their atoms. The insulator's edges are medians over 6 cells of the glass alone, which PET-MAD quenched and r²SCAN relaxed. They are from PBE0 with 1/ε∞ of exact exchange, in one snapshot of PET-MAD's zero-point and 300 K vibrations. The channel's edges are HSE06's at r²SCAN's lattice, with the valence edge raised as spin–orbit coupling raises r²SCAN's. The code is our DFT code, but for the channel's lattice and spin–orbit shift and the glass's ε∞, which are VASP's. VASP is version 6.6.1, in our patched build r9 for the channel, and our patched build r10 for the permittivity. Stacks and cells of the glass are tested by their structures, with limits of our own, and those that fail are left out of the means. A stack fails if no chain of bonds leads through its insulator, if it holds a molecule of N₂, or if it partly crystallised. A cell of the glass fails for either of the last two reasons, and also counts as partly crystallised if neighbouring cations' bond-order vectors q₆ overlap by over 0.5 on average. One with a bond between two anions is also run in r²SCAN on 2×2×2 k-points, and fails unless it has a gap of at least 0.5 eV there. Any that fail several tests are counted under only one. The method's own check against measurements was made without these tests. PET-MAD gives forces in two ways, as the gradient of its energy and by a quicker direct prediction, which needn't agree with it. The glass alone was quenched with the gradient. The stacks, and the glasses in the method's own check against measurements, were quenched with the direct forces. On average, the middles of the stacks' films are 94% as dense as the glass. The optical permittivity is from r²SCAN in VASP.", "check_against_measurements": {"summary": "This method failed its check, against internal photoemission from one group on 12 channels and photoemission from seven groups on silicon. Between channels, a change in the insulator's conduction edge over the channel's valence edge was 0.68 eV off (root mean square), where 0.5 was allowed and predicting no change gives 0.70. A change of insulator was 0.69 eV off for electrons, against 0.64, and 0.87 for holes, against 0.92. Without silica, both were about twice as far off as predicting no change. Against internal photoemission, the conduction edges of insulators other than silica lay 0.5 eV too low on silicon, on average, and 0.5 eV too high on germanium. Barriers for holes were 0.7 eV too high on average, and Al₂O₃'s and HfO₂'s on silicon 0.9 to 2.3 eV too high. Nine of the alloy channels weren't compared, SiGe among them. The channel's gap, which the barrier for electrons subtracts, is unchecked, as are the density, the permittivity and the bonds.", "properties": {}}, "caveats": ["The potential feels no long-range field, and it sets where the ions near the interface end up, and so the interface's dipole. Melting eight pairs again in r²SCAN moved their mean barriers by up to 0.7 eV, and the standard errors leave that out.", "A stack has a gap if r²SCAN gives it over 0.3 eV at its one k-point. The others are averaged in, and the mean is unsound if they are the majority.", "By our own rule, a cell is partly crystallised if its cations' strongest Bragg peak is over half a perfect crystal's. Glassy ones have 0.15 to 0.4 of it, and some lie between.", "The hybrid's gaps of these glasses can miss those of real films by about 2 eV either way. Silica's is 9.9 eV against a measured 8.9 (Afanas'ev and Stesmans, 2000)."], "percent_of_stacks_with_a_gap": 70.0, "channel_gap_ev": 0.236, "values": {"electron_barrier_ev": 2.657, "hole_barrier_ev": 1.354, "insulator_gap_ev": 4.247, "density_g_cm3": 3.034, "optical_permittivity": 3.93}, "standard_errors_of_sampling": {"electron_barrier_ev": 0.101, "hole_barrier_ev": 0.084, "insulator_gap_ev": 0.084, "density_g_cm3": 0.021, "optical_permittivity": 0.024}, "standard_deviation_between_stacks_ev": 0.252, "with_the_glass_edges_from": {"r2scan": {"electron_barrier_ev": 2.34, "hole_barrier_ev": 0.236}, "hse06": {"electron_barrier_ev": 2.437, "hole_barrier_ev": 0.912}, "dielectric_dependent_pbe0_at_rest": {"electron_barrier_ev": 2.788, "hole_barrier_ev": 1.329}}, "tests_of_the_structures": {"stacks": {"calculated": 10, "passed": 10}, "cells_of_the_glass": {"calculated": 6, "passed": 6}}, "definitions": "The barrier for holes is the channel's valence edge less the insulator's, and that for electrons is the insulator's conduction edge less the channel's. By our own rule, the glass's valence edge passes over one filled level for every 20 anions, which in oxides usually puts it 0.2 to 0.7 eV under the highest, and with nitrogen can put it further. Its conduction edge passes over up to as many empty levels that are spread over fewer than ten atoms.", "run_times": ["r²SCAN and HSE06 on the channel's crystal in our DFT code (8 atoms): 52 s on 16 vCPUs (AMD EPYC).", "melt and quench of the insulator on the channel with PET-MAD, 10 runs (306 atoms): 746 to 2,003 s each on 16 vCPUs (AMD EPYC, Intel Xeon).", "r²SCAN relaxation of the stack in our DFT code, 10 runs (306 atoms): 301 to 736 s each on 16 vCPUs (AMD EPYC, Intel Xeon).", "melt, quench and vibrations of the glass with PET-MAD, on its energy's gradient, 6 runs (135 atoms): 4,483 to 4,625 s each on 4 vCPUs (AMD EPYC).", "r²SCAN relaxation of the glass in our DFT code, 6 runs (135 atoms): 66 to 176 s each on 16 vCPUs (AMD EPYC).", "levels of the glass in our DFT code, once with HSE06 and twice with dielectric-dependent PBE0, 6 runs (135 atoms): 134 to 224 s each on 16 vCPUs (AMD EPYC, Intel Xeon)."]}